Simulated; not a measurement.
{"formula": "B0.867Ni0.133As", "space_group": "F-43m", "property": "random alloy", "of": {"alloy": "B1-xNixAs", "x": 0.133}, "method": {"name": "r²SCAN on a special quasirandom cell of 60 atoms, at 0 K and without the entropy of mixing", "program": "The DFT code, and icet 4.0 for the arrangement", "known_error": "We have no test on such alloys, and in our tests on eight alloys of two metals, the mixing energy missed the measured or fitted one by 17 meV per atom on average, and by 48 in Cu–Au."}, "notes": ["B and Ni differ by an odd number of valence electrons. The cell has no spin and no defect to compensate that, where a real alloy may trap or compensate its carriers.", "The cell holds only 4 Ni atoms, so it is a rough stand-in for a random alloy.", "The distances are means over each shared site's 4 nearest atoms."], "caution": "Some of these results are doubtful; see the notes after them.", "structure": {"cell": {"a": 4.84}, "sites": [[{"B": 0.867, "Ni": 0.133}, "4a", 0, 0, 0], ["As", "4c", 0.25, 0.25, 0.25]], "relaxed_in": "r²SCAN", "starting_structure": "one between the relaxed BAs and NiAs, both begun in the structure of BAs, which is a measured one from the Crystallography Open Database"}, "values": {"mixing_energy_meV_per_atom": 59.8, "interaction_parameter_eV_per_shared_site": 1.035, "formation_energy_eV_per_atom": -0.025, "density_g_per_cm3": 5.4, "volume_Å3_per_atom": 14.16, "volume_above_vegards_law_percent": -0.3, "mean_nearest_neighbour_distances_Å": {"B–As": 2.08, "Ni–As": 2.24}}, "ground_state": {"method": "r²SCAN", "program": "dft", "energy_above_hull_meV_per_atom": 137}, "notes_on_the_results": {"notes": ["The cell has no gap in r²SCAN, so HSE06 wasn't run.", "By a learned potential, NiAs would distort in this structure and gain 198 meV per atom. Its energy and volume leave that out, while the alloy's cell was free to distort, so the mixing energy may be too low, and the departure from Vegard's law may be the distortion's.", "Among measured and predicted phases the hull is of B6As (R-3m), As and NiAs2 (Pnnm), and lies 77 meV per atom below the end members in this structure, from which the mixing energy is taken.", "The mixing energy takes the end members on the cell's own k-points, and would be 59.8 meV per atom with them on their usual meshes. In our tests on small cells of metals, the k-points left errors of up to 4 meV per atom in the mixing energy.", "Neither end member was found to have moments, and the cell was calculated without spin. Another cell, which was started with parallel spins on Ni, gave a mixing energy of 59.8 meV per atom, at x = 0.133.", "The structure is the supercell's average, in BAs's symmetry, and the atoms lie up to 0.41 Å from its sites. A learned potential took the relaxation's first steps, and DFT finished it.", "The formation energy is relative to α-rhombohedral B, ferromagnetic fcc Ni and black As (not its usual form)."]}, "run_times": {"this_property": ["r²SCAN single point, 2 runs (2 atoms): 2 s (7×7×7 k-mesh, spin-polarised) and 3 s (11×11×11 k-mesh) on 4 vCPUs (AMD EPYC).", "r²SCAN relaxation (2 atoms, 7×7×7 k-mesh, 4 steps): 3 s on 4 vCPUs (Intel Xeon 6975P-C).", "r²SCAN single point with band energies, 2 runs (2 atoms, 7×7×7 k-mesh): 2 s (bands at 8 k-points) and 5 s (bands at 73 k-points) on 4 vCPUs (AMD EPYC).", "The learned potential PET-OMat, first guess at the structure, which DFT may not use (2 atoms): 12 s on 4 vCPUs (AMD EPYC).", "r²SCAN single point, 10 runs: from 4 s (2 atoms, 12×12×12 k-mesh, light settings) to 87 s (2 atoms, 3,600 k-points) on 4 vCPUs (Intel Xeon), summing to 3.3 min.", "r²SCAN single point, 2 runs (60 atoms, 120 k-points): 1.8 min and 5.0 min (spin-polarised) on 16 vCPUs (AMD EPYC).", "r²SCAN relaxation, 4 runs (2 atoms): from 6 s (9×9×9 k-mesh, 5 steps) to 9 s (18×18×18 k-mesh, 2 steps) on 4 vCPUs (Intel Xeon), summing to 30 s.", "r²SCAN relaxation, 3 runs (60 atoms, 60 k-points, 7 steps): from 5.2 min to 19 min (both of those: spin-polarised) on 16 vCPUs, summing to 31 min.", "r²SCAN single point with band energies (2 atoms, 11×11×11 k-mesh, bands at 199 k-points): 6 s on 4 vCPUs (Intel Xeon).", "The learned potential PET-OMat, relaxations of the shaken end members, with the choice of their supercell (60 atoms): 98 s on 4 vCPUs (AMD EPYC).", "icet and the learned potential PET-OMat, search for a special quasirandom structure, and its relaxation to start DFT from (60 atoms): 23 s on 4 vCPUs (Intel Xeon).", "Together these used 10 vCPU-hours.", "Its runs, timed or not, include those on its pure end members."]}}